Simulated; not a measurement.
{"formula": "ScN", "space_group": "Fm-3m", "property": "point defect", "of": {"defect": "Mg on Sc's site"}, "method": {"name": "DD-RSH-CAM supercell at one k-point, with the atoms relaxed from where r²SCAN left them after a search in PBEsol, and corrected for its size, with r²SCAN's changes of energy in a larger supercell of 128 atoms", "program": "VASP 6.6.1, with our DFT code for the band gap and the permittivities, and pydefect 0.10.1 for the correction", "known_error": "Four deep acceptors' levels were 0.4 to 1.2 eV deeper than measured; those tests had no larger supercell and no relaxation in the hybrid."}, "notes": ["Charges from +1 to −1 were calculated, in a supercell of 54 atoms whose images lie 9.5 Å apart. There, at one mean-value k-point, away from Γ, VASP relaxed six defect structures with PBEsol, and then, with r²SCAN, the best at each charge that the defect held. A relaxation stops, often at its first step in the second functional, once it is predicted to gain under 4 meV more in the first or 8 meV in the second, and that gain is counted. One that runs out of steps may have up to 50 meV left. The size correction (after Kumagai and Oba) uses a static permittivity of 50.", "Only the nearest neighbours are listed, so longer bonds may be left out.", "A shallow level's depth isn't the hybrid's own, since the model takes its mass and permittivity from the study in r²SCAN."], "caution": "Some of these results are doubtful; see the notes after them.", "structure": {"cell": {"a": 4.498}, "sites": [["Sc", "4a", 0, 0, 0], ["N", "4b", 0.5, 0.5, 0.5]], "relaxed_in": "r²SCAN", "starting_structure": "a measured one from the Crystallography Open Database"}, "values": {"host_band_gap_eV": 0.95, "stable_charges": [0, -1], "transition_levels": [{"charges": "0/-1", "above_valence_band_eV": 0.0, "below_conduction_band_eV": 0.95, "kind": "shallow acceptor"}]}, "ground_state": {"method": "r²SCAN", "program": "our DFT code", "energy_above_hull_meV_per_atom": 0, "magnetic_order": "none"}, "notes_on_the_results": {"notes": ["VASP then relaxed the perfect cell and two of the defect's structures in DD-RSH-CAM, on the same lattice. The perfect cell's atoms hardly moved. The valence-band top is the perfect cell's highest level, moved by r²SCAN's step from its k-point to the true top, and the gap of 0.9 eV is DD-RSH-CAM's by our DFT code. DD-RSH-CAM's share of exact exchange falls from 100% at short range to 10% at long range, which is the inverse of the crystal's electronic permittivity, and is half way between at 0.3 Å.", "With r²SCAN, VASP also relaxed the states that are stable or nearly so in a larger supercell, of 128 atoms whose images lie 12.7 Å apart, and corrected them likewise. That changed their energies by −0.06 eV at −1. DD-RSH-CAM wasn't run in that cell, and its energies at those charges are given the same changes.", "As the Fermi level rises through the gap, the defect's charge goes from 0 to −1. (0/−1) is shallow: no deeper state of its hole was found, and a hydrogen-like model with a calculated band mass of 0.53 free-electron masses binds it by under 0.01 eV. No positive state was found to be stable in the gap.", "Counting from the valence-band top, the study from r²SCAN's energies, in HSE06's gap of 0.9 eV, has (0/−1) shallow, under 0.01 eV from the valence-band top by a hydrogen-like model.", "At a charge of −1, it has 6 N at 2.29 Å, where Sc had 6 N at 2.25 Å.", "In DD-RSH-CAM some of the charge is in a band at a charge of 0, so that state is left out.", "The defect's own relaxation in DD-RSH-CAM gained 0.00 eV at −1.", "These further numbers aren't settled. A state at a charge of 0 isn't counted, since some of the charge is in a band. If it is counted, then by DD-RSH-CAM's own states, at 0 and −1, (0/−1) lies 0.23 eV inside the valence band. The energy of so spread a hole depends on the cell. At its one k-point, the perfect crystal's highest filled level lies 0.51 eV below the valence-band top, and the hole gains up to 0.22 eV by exchange with itself.", "The remaining notes are on the crystal's structure and ground state.", "In r²SCAN, a gap as narrow as this crystal's is often half the real one, or less."]}, "run_times": {"this_property": ["Our DFT code, r²SCAN DFPT permittivity and Born charges with their ground state (2 atoms, 10×10×10 k-mesh, 14×14×14 k-mesh for the density and further k-points of its own for the field's response): 14 s on 4 vCPUs (AMD EPYC).", "Our DFT code, RPA@r²SCAN dielectric matrix at one q-point with its ground state (2 atoms, 16 k-points, 204 empty bands, 150 eV screening cutoff): 2 s on 4 vCPUs (AMD EPYC).", "Our DFT code, DD-RSH-CAM single point (2 atoms, 9×9×9 k-mesh): 6 s on 16 vCPUs (AMD EPYC).", "Our DFT code, DD-RSH-CAM's screened stand-in single point with band energies (2 atoms, 9×9×9 k-mesh, bands at 1 k-point): 9 s on 16 vCPUs (AMD EPYC).", "Our DFT code, r²SCAN single point (2 atoms, 7×7×7 k-mesh): 4 s on 4 vCPUs (AMD EPYC).", "Our DFT code, HSE06 single point with band energies (2 atoms, 9×9×9 k-mesh, bands at 1 k-point): 7 s on 16 vCPUs (AMD EPYC).", "Our DFT code, r²SCAN single point with band energies (2 atoms, 9×9×9 k-mesh, bands at 4 k-points): 3 s on 4 vCPUs (AMD EPYC).", "Our DFT code, r²SCAN DFPT Γ-point phonons, permittivity and Born charges with their ground state (2 atoms, 10×10×10 k-mesh, 14×14×14 k-mesh for the density and further k-points of its own for the field's response): 13 s on 4 vCPUs (AMD EPYC).", "pydefect, finite-size charge corrections, 8 runs: 2 to 3 s each on 4 vCPUs (AMD EPYC), summing to 21 s.", "Its runs, timed or not, include those on the perfect crystal, and the semilocal search for the defect's structures."]}}